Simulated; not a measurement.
{"fragment": "SiN(C(CH3)(NCH3))(CH3)", "formula": "SiC4H9N2", "face": "Co(0001)", "about": "Part of a network of reactions for the thermal atomic layer deposition of Co on itself. The slab was cut from the crystal at rev-vdW-DF2's lattice (a = 2.478, c = 4.003 Å), and is 6.0 Å thick, with its lowest 50% of atoms held. It's a magnet in rev-vdW-DF2, with up to 1.7 μB on an atom, and the learned potentials that proposed its structures take no spin. In rev-vdW-DF2's tests of this slab with Cl, CO and an adatom, a finer k-mesh than the energies' moved an energy of adsorption by up to 0.02 eV (1.2%), a wider cell (where the site was the same) by 0.01 eV (0.7%), and more held layers by 0.02 eV (0.9%), where the percentages are of those energies' mean size. r²SCAN+rVV10 makes the clean slab a stronger magnet than rev-vdW-DF2 does (1.80 μB an atom against 1.67), and can stand apart on it: counted from CH₄ and H₂, it puts a C atom 0.67 eV higher, against at most 0.13 on the pure metals without spin.", "method": "Plane-wave PAW DFT. rev-vdW-DF2 made the structures and vibrations, from starts that learned potentials proposed, and r²SCAN+rVV10, optB88-vdW and RPBE are single points on those structures. optB88-vdW is close kin to rev-vdW-DF2, so their agreement shows little, and RPBE has no dispersion, so it binds large fragments too weakly. A star marks what is adsorbed. Each fragment is alone in its cell on a clean face, where a film that grows is crowded and rough. Energies are electronic, with no zero-point energy unless they say so. The slab is Co64, with its lowest 32 atoms held, in a cell of 0.85 nm² by 25 Å, with a dipole correction. Its k-mesh is 2×2 shifted for structures and 3×3 shifted for energies, which are extrapolated from a Gaussian smearing of 0.2 eV. Each energy had a search for lower electronic states. rev-vdW-DF2's also tested for a magnet, and the other methods have spin only where it found one. Free molecules and solids were relaxed in rev-vdW-DF2 too, in cells and meshes of their own, and each method has one cutoff for them and the slab. Atoms count as bonded within 1.22 times the sum of their covalent radii plus 0.1 Å, and hollows of different stacking aren't told apart. Wavenumbers are with the slab held still, so by the reduced mass the stretch of a bond to one of its atoms is too low, by up to about half where that atom is much the lighter.", "search": "The learned potential PET-MAD relaxed 112 starts, which were made by docking it at random sites. It then tried 96 changes to the lowest. Another learned potential relaxed 144 more starts. DFT relaxed 5 of the proposed structures.", "known_errors": ["Against 9 binding energies of H, O and small molecules on Ru, Rh and Ir, derived from measurements, the mean absolute error was 0.33 eV (29% of the mean size) in rev-vdW-DF2, 0.49 (43%) in r²SCAN+rVV10, 0.33 (29%) in optB88-vdW and 0.29 (25%) in RPBE. In rev-vdW-DF2, all of them were too strong. RPBE's error is mostly that of NH₃ and two alkanes, which it binds too weakly or not at all. In rev-vdW-DF2, 7 differences between them of over 0.2 eV (0.61 on average) were 25% off, and 100% had the right sign. So rev-vdW-DF2 missed our pass mark (0.2 eV and 25%, with differences under 50% off and 85% right in sign). Trends between faces are barely tested. No measured case had a halogen, a precursor or a large ligand, or was on Mo or a compound.", "A random 75 early fragments were searched again, about three times as hard and from another seed. In rev-vdW-DF2 that found a state over 0.1 eV lower (3% of a mean formation energy) in 6 of them, by at most 0.8 eV. The larger ones among them had had about 50 to 65 starts on PET-MAD, where later ones have 112."], "first_starts_that_became_something_else_on_PET-MAD": {"cyclo[C(CH3)(NCH3)N(CH3)Si]*": 9, "[CH3][N]1[Si]2[N]([CH3])[C]12[CH3]*": 4, "Me-amd* + Si*": 3, "cyclo[C(CH3)N(CH3)SiN(CH3)]*": 1}, "formation_energy_eV": {"reaction": "4 CH4(g) + 2 NH3(g) + SiH4(g) → SiN(C(CH3)(NCH3))(CH3)* + 8.5 H2(g)", "rev-vdW-DF2": 2.58, "r²SCAN+rVV10": 3.06, "optB88-vdW": 2.53, "RPBE": 4.72, "range": "2.19 eV, 68% of their mean size (0.53 eV without RPBE)", "signs": "agree"}, "in_rev-vdW-DF2": {"bonded": "N to 1 Co; Si to 4 Co", "bonds_to_the_slab_Å": {"N5–Co(s)": [2.03], "Si16–Co(s)": [2.17, 2.17, 2.34, 2.51]}, "own_bonds_Å": {"C1–N5": 1.47, "N5–C6": 1.32, "C6–C7": 1.5, "C6–N11": 1.37, "N11–C12": 1.46, "N11–Si16": 1.76}, "bader_charge_e": 0.28, "bader_charges_e": {"C1": 0.31, "N5": -1.09, "C6": 1.0, "C7": 0.02, "N11": -1.45, "C12": 0.34, "Si16": 1.0}, "work_function_eV": {"clean": 5.21, "with_it": 3.13}, "d_band_centre_of_the_bonded_atoms_when_clean_eV": -1.39, "moment_of_the_cell_μB": {"clean": 106.89, "with_it": 105.4}, "largest_move_of_a_slab_atom_Å": 0.57, "wavenumbers_cm-1": "46 53 56 78 115 154 158 192 199 242 244 266 315 343 405 497 533 567 681 842 970 1002 1022 1069 1095 1097 1137 1184 1339 1351 1380 1407 1414 1422 1436 1443 1453 1460 1502 2865 2922 2924 2956 2957 2983 3002 3003 3078", "poses_and_their_eV_above_it_on_the_structures_mesh": [["N to 1 Co; Si to 4 Co", 0.0], ["N to 1 Co (×2); Si to 3 Co", 0.08], ["N to 2 Co; C to 1 Co; N to 1 Co; Si to 3 Co", 0.11], ["N to 2 Co; C to 1 Co; N to 1 Co; Si to 3 Co", 0.16]], "structure_Å": "C1 0.00 0.00 2.98; H2 0.55 -0.34 2.09; H3 0.68 0.66 3.54; H4 -0.23 -0.89 3.59; N5 -1.22 0.70 2.56; C6 -1.98 1.14 3.54; C7 -1.60 0.93 4.98; H8 -2.32 1.38 5.67; H9 -1.54 -0.15 5.20; H10 -0.61 1.35 5.18; N11 -3.14 1.81 3.26; C12 -4.04 2.32 4.29; H13 -4.89 2.79 3.78; H14 -3.56 3.08 4.92; H15 -4.44 1.51 4.92; Si16 -3.55 2.04 1.56; Co(s) -1.55 0.89 0.56; Co(s) -3.99 0.70 -0.08; Co(s) -5.13 2.96 0.10; Co(s) -2.61 3.10 -0.08"}, "run_times": ["a search for a fragment's poses with the learned potential PET-MAD (80 atoms): 557 s on 16 vCPUs (AMD EPYC).", "relaxations with a learned potential, and not DFT (80 atoms): 27 s on one shared H100.", "rev-vdW-DF2 relaxation of a slab, 6 runs (64 to 80 atoms): 82 to 573 s each on 16 vCPUs (AMD EPYC, Intel Xeon).", "rev-vdW-DF2 single point on a slab, with a search for lower electronic states, 4 runs (64 to 80 atoms): 125 to 579 s each on 16 vCPUs (AMD EPYC, Intel Xeon).", "r²SCAN+rVV10 single point on a slab, with a search for lower electronic states, 2 runs (64 to 80 atoms): 301 to 1,001 s each on 16 vCPUs (AMD EPYC, Intel Xeon).", "optB88-vdW single point on a slab, with a search for lower electronic states, 2 runs (64 to 80 atoms): 136 to 254 s each on 16 vCPUs (AMD EPYC).", "RPBE single point on a slab, with a search for lower electronic states, 2 runs (64 to 80 atoms): 103 to 173 s each on 16 vCPUs (AMD EPYC).", "rev-vdW-DF2 force constants of an adsorbate by finite differences in the DFT code, 3 runs (80 atoms): 701 to 1,321 s each on 16 vCPUs (AMD EPYC)."]}